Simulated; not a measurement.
{"material": "Cu on O-terminated diamond(001)", "family": "contacts to diamond", "design": {"semiconductor": "diamond", "face": "(001)", "contact": "Cu", "termination": "O"}, "name": "Cu on O-terminated diamond(001)", "semiconductor": "diamond", "semiconductor_face": "(001)", "contact": "Cu", "contact_structure": "fcc", "contact_space_group": "Fm-3m", "spin": "none, so any magnetic order is left out", "terminating_element": "O", "segregated_element": null, "method": "Periodic cells of alternating semiconductor and contact, each with two interfaces and its own orientation of the contact, which takes the strain. The learned potential PET-MAD chose each cell's endings and arrangement. Our DFT code then relaxed all but the semiconductor's middle in r²SCAN (PAW, 480 eV). A barrier joins r²SCAN's Fermi level to the bulk's HSE06 band edges through the electrostatic potential in that middle, with spin–orbit coupling in the valence edge. It and the interface energy are means of the cell's two interfaces. The interface energy is against the bulk semiconductor and the strained contact, whose strain energy is the learned potential's, at the chemical potentials given, which are in the middle of any range that is left free, and against the pure element for any added atoms. That with no reservoir has each cell at the potentials that favour it least, of those that the two crystals allow. A relaxation has settled once its forces are under 0.12 eV/Å and the next step promises under 0.03 eV, or once they are under 0.35 eV/Å and two steps have gained under 0.03 eV.", "check_against_measurements": {"summary": "This method failed its comparison with measurements on such contacts. Against published hole barriers of 38 contacts on bare or terminated diamond, it was 0.62 eV off (root mean square), and 0.31 eV too high on average. The difference between two contacts or terminations was 0.66 eV off, which ties with the 0.67 eV of predicting none. Compounds and interface energies are unchecked. That comparison came before terminated faces were made to keep their order, and a rerun of most of those cases was no better. The calculated gap is 5.30 eV, against a measured 5.47 (as quoted by Baumann and Nemanich, Journal of Applied Physics 83, 2072, 1998). So these values are this method's, and aren't known to be a real contact's.", "properties": {}}, "notes": ["with one cell, the barrier is that of the arrangement found, and another search could give a different one", "the interface energy includes the added atoms' binding, against their own gas or crystal, so it can be negative", "every interface is clean and at 0 K; the search lets the outer 3 to 4 Å of each crystal mix, which for a reactive metal can take up most or all of the contact, as that may be only 11 Å thick", "the search is short and can miss the lowest arrangement, and the barriers have no image lowering or band bending", "the k-mesh is shifted to leave out the zone's centre, so states at a band's very edge aren't sampled; a negative barrier means that the Fermi level lies in the band, and its size is rough", "VASP supplied the band edges' small steps from the k-mesh to the true extrema, and the spin–orbit shift", "each face has one terminating atom for each of its outer atoms, and the search favoured arrangements that keep that layer on it under the contact"], "electron_barrier_eV": 3.68, "hole_barrier_eV": 1.62, "hse06_band_gap_eV": 5.3, "interface_energy_J_per_m2": -0.96, "interface_energy_with_no_reservoir_J_per_m2": -0.96, "values_are": "means over the cells", "cells_without_a_result": 0, "barrier_standard_error_eV": 0.52, "barrier_standard_error_is": "from the 0.52 eV by which such a contact's cells usually scatter", "chemical_potentials_against_the_elements_eV": {"C": 0.0, "Cu": 0.0}, "cells": [{"contact_face": "(100)", "contact_strains_percent": [-0.4, -0.4], "area_angstrom2": 25.4, "formula": "C88Cu32O8", "electron_barrier_eV": 3.68, "hole_barrier_eV": 1.62, "interface_energy_J_per_m2": -0.96, "k_mesh": [6, 6, 1], "largest_force_eV_per_angstrom": 0.257, "relaxation_settled": true, "thickest_mixed_layer_angstrom": 0.0, "contact_atoms": 32, "contact_atoms_over_3.6_angstrom_from_the_semiconductors": 24, "structure_from_the_learned_potential": {"lattice_angstrom": [[5.035, 0.0, 0.0], [0.0, 5.035, 0.0], [-1.264, 2.419, 36.901]], "species": ["Cu", "Cu", "Cu", "Cu", "Cu", "Cu", "Cu", "Cu", "O", "O", "O", "O", "C", "C", "C", "C", "C", "C", "C", "C", "C", "C", "C", "C", "C", "C", "C", "C", "C", "C", "C", "C", "C", "C", "C", "C", "C", "C", "C", "C", "C", "C", "C", "C", "C", "C", "C", "C", "C", "C", "C", "C", "C", "C", "C", "C", "C", "C", "C", "C", "C", "C", "C", "C", "C", "C", "C", "C", "C", "C", "C", "C", "C", "C", "C", "C", "C", "C", "C", "C", "C", "C", "C", "C", "C", "C", "C", "C", "C", "C", "C", "C", "C", "C", "C", "C", "C", "C", "C", "C", "O", "O", "O", "O", "Cu", "Cu", "Cu", "Cu", "Cu", "Cu", "Cu", "Cu", "Cu", "Cu", "Cu", "Cu", "Cu", "Cu", "Cu", "Cu", "Cu", "Cu", "Cu", "Cu", "Cu", "Cu", "Cu", "Cu"], "cartesian_positions_angstrom": [[3.779, 2.511, -13.508], [1.257, 2.512, -13.508], [3.779, 5.05, -13.508], [1.256, 5.051, -13.508], [2.521, 3.783, -11.78], [0.003, 3.78, -11.757], [5.036, 1.264, -11.683], [2.518, 1.267, -11.674], [1.265, 1.251, -10.152], [3.776, 1.256, -10.154], [2.516, 3.777, -9.684], [0.003, 3.772, -9.652], [1.653, 1.254, -8.885], [3.385, 1.255, -8.887], [1.269, 3.771, -8.833], [3.754, 3.773, -8.841], [3.736, 2.511, -8.012], [1.289, 5.038, -8.008], [1.297, 2.503, -8.009], [3.728, -0.001, -8.008], [5.033, 2.488, -7.152], [-0.009, 0.018, -7.152], [2.516, 2.536, -7.078], [2.507, 5.01, -7.077], [5.035, 3.769, -6.256], [-0.005, 1.254, -6.239], [2.517, 1.257, -6.211], [2.518, 3.772, -6.198], [1.251, 3.774, -5.338], [3.776, 1.256, -5.338], [3.781, 3.776, -5.336], [1.256, 1.254, -5.339], [3.783, 5.036, -4.445], [1.254, 2.514, -4.448], [1.254, 5.032, -4.447], [3.782, 2.513, -4.446], [2.518, 2.518, -3.561], [2.518, 0.0, -3.561], [0.0, 2.518, -3.561], [0.0, 0.0, -3.561], [2.518, 3.777, -2.67], [2.518, 1.259, -2.67], [0.0, 3.777, -2.67], [0.0, 1.259, -2.67], [3.777, 1.259, -1.78], [3.777, 3.777, -1.78], [1.259, 1.259, -1.78], [1.259, 3.777, -1.78], [3.777, 2.518, -0.89], [3.777, 5.036, -0.89], [1.259, 2.518, -0.89], [1.259, 5.036, -0.89], [0.0, 0.0, 0.0], [0.0, 2.518, 0.0], [2.518, 0.0, 0.0], [2.518, 2.518, 0.0], [0.0, 1.259, 0.89], [0.0, 3.777, 0.89], [2.518, 1.259, 0.89], [2.518, 3.777, 0.89], [1.259, 3.777, 1.78], [1.259, 1.259, 1.78], [3.777, 3.777, 1.78], [3.777, 1.259, 1.78], [1.259, 0.0, 2.67], [1.259, 2.518, 2.67], [3.777, 0.0, 2.67], [3.777, 2.518, 2.67], [2.518, 2.518, 3.561], [2.518, 0.0, 3.561], [5.036, 2.518, 3.561], [5.036, 0.0, 3.561], [-0.002, 1.256, 4.446], [5.028, 3.778, 4.448], [2.517, 3.777, 4.446], [2.513, 1.259, 4.449], [3.778, 1.261, 5.333], [1.253, 3.779, 5.334], [3.776, 3.774, 5.336], [1.251, 1.257, 5.339], [3.779, 2.516, 6.229], [1.246, 2.519, 6.23], [3.774, -0.001, 6.226], [1.253, 5.035, 6.233], [2.513, 2.519, 7.082], [2.513, 5.04, 7.103], [5.03, 0.006, 7.128], [5.032, 2.52, 7.144], [2.518, 3.755, 7.968], [2.51, 1.288, 7.972], [-0.009, 3.802, 8.044], [5.034, 1.238, 8.046], [3.734, 3.79, 8.902], [1.295, 1.258, 8.903], [1.295, 3.783, 8.899], [3.733, 1.256, 8.9], [1.266, 2.52, 9.731], [3.755, 2.524, 9.734], [1.649, 5.04, 9.777], [3.368, 5.041, 9.773], [0.002, 2.529, 10.552], [2.515, 2.522, 10.579], [1.258, 0.018, 11.047], [3.758, 0.024, 11.042], [-0.011, 4.893, 12.568], [2.509, 4.978, 12.566], [-0.005, 2.395, 12.654], [2.513, 2.455, 12.677], [1.25, 3.697, 14.4], [3.773, 3.697, 14.4], [3.772, 1.156, 14.405], [1.25, 1.156, 14.405], [-0.006, 4.944, 16.211], [-0.006, 2.427, 16.207], [2.512, 4.942, 16.206], [2.512, 2.426, 16.202], [3.771, 3.684, 18.002], [3.771, 1.167, 18.002], [1.255, 3.684, 18.002], [1.255, 1.167, 18.001], [2.512, 2.424, 19.795], [2.512, 4.942, 19.795], [-0.004, 2.424, 19.794], [-0.004, 4.942, 19.794], [1.254, 1.165, 21.594], [1.255, 3.683, 21.591], [3.772, 1.165, 21.588], [3.773, 3.683, 21.586]]}, "structure_relaxed_in_r2scan": {"lattice_angstrom": [[5.035, 0.0, 0.0], [0.0, 5.035, 0.0], [-1.261, 2.404, 36.912]], "species": ["Cu", "Cu", "Cu", "Cu", "Cu", "Cu", "Cu", "Cu", "O", "O", "O", "O", "C", "C", "C", "C", "C", "C", "C", "C", "C", "C", "C", "C", "C", "C", "C", "C", "C", "C", "C", "C", "C", "C", "C", "C", "C", "C", "C", "C", "C", "C", "C", "C", "C", "C", "C", "C", "C", "C", "C", "C", "C", "C", "C", "C", "C", "C", "C", "C", "C", "C", "C", "C", "C", "C", "C", "C", "C", "C", "C", "C", "C", "C", "C", "C", "C", "C", "C", "C", "C", "C", "C", "C", "C", "C", "C", "C", "C", "C", "C", "C", "C", "C", "C", "C", "C", "C", "C", "C", "O", "O", "O", "O", "Cu", "Cu", "Cu", "Cu", "Cu", "Cu", "Cu", "Cu", "Cu", "Cu", "Cu", "Cu", "Cu", "Cu", "Cu", "Cu", "Cu", "Cu", "Cu", "Cu", "Cu", "Cu", "Cu", "Cu"], "cartesian_positions_angstrom": [[3.776, 2.51, -13.52], [1.258, 2.51, -13.52], [3.776, 5.053, -13.52], [1.258, 5.053, -13.52], [2.518, 3.784, -11.799], [-0.0, 3.785, -11.782], [5.034, 1.267, -11.726], [2.516, 1.266, -11.69], [1.256, 1.251, -10.155], [3.778, 1.248, -10.156], [2.516, 3.772, -9.71], [-0.003, 3.771, -9.677], [1.664, 1.255, -8.892], [3.369, 1.248, -8.893], [1.269, 3.771, -8.856], [3.762, 3.766, -8.852], [3.736, 2.5, -8.021], [1.298, 5.034, -8.023], [1.297, 2.509, -8.022], [3.738, -0.004, -8.021], [5.035, 2.487, -7.165], [0.001, 0.013, -7.161], [2.516, 2.54, -7.083], [2.517, 5.003, -7.082], [5.036, 3.766, -6.262], [-0.004, 1.252, -6.255], [2.517, 1.254, -6.225], [2.52, 3.771, -6.202], [1.254, 3.775, -5.344], [3.778, 1.256, -5.343], [3.785, 3.776, -5.342], [1.253, 1.255, -5.346], [3.783, 5.032, -4.45], [1.253, 2.516, -4.453], [1.253, 5.031, -4.451], [3.783, 2.517, -4.452], [2.518, 2.518, -3.561], [2.518, 0.0, -3.561], [0.0, 2.518, -3.561], [0.0, 0.0, -3.561], [2.518, 3.777, -2.67], [2.518, 1.259, -2.67], [0.0, 3.777, -2.67], [0.0, 1.259, -2.67], [3.777, 1.259, -1.78], [3.777, 3.777, -1.78], [1.259, 1.259, -1.78], [1.259, 3.777, -1.78], [3.777, 2.518, -0.89], [3.777, 5.036, -0.89], [1.259, 2.518, -0.89], [1.259, 5.036, -0.89], [0.0, 0.0, 0.0], [0.0, 2.518, 0.0], [2.518, 0.0, 0.0], [2.518, 2.518, 0.0], [0.0, 1.259, 0.89], [0.0, 3.777, 0.89], [2.518, 1.259, 0.89], [2.518, 3.777, 0.89], [1.259, 3.777, 1.78], [1.259, 1.259, 1.78], [3.777, 3.777, 1.78], [3.777, 1.259, 1.78], [1.259, 0.0, 2.67], [1.259, 2.518, 2.67], [3.777, 0.0, 2.67], [3.777, 2.518, 2.67], [2.518, 2.518, 3.561], [2.518, 0.0, 3.561], [5.036, 2.518, 3.561], [5.036, 0.0, 3.561], [-0.0, 1.258, 4.447], [5.037, 3.778, 4.448], [2.515, 3.776, 4.455], [2.515, 1.259, 4.458], [3.784, 1.258, 5.34], [1.251, 3.775, 5.343], [3.783, 3.776, 5.339], [1.248, 1.259, 5.346], [3.783, 2.517, 6.225], [1.249, 2.519, 6.233], [3.782, -0.001, 6.23], [1.259, 5.033, 6.234], [2.519, 2.52, 7.089], [2.523, 5.039, 7.112], [5.036, 0.005, 7.139], [5.03, 2.526, 7.15], [2.519, 3.753, 7.974], [2.517, 1.288, 7.974], [0.002, 3.807, 8.053], [5.035, 1.242, 8.049], [3.74, 3.783, 8.915], [1.296, 1.256, 8.912], [1.299, 3.789, 8.913], [3.739, 1.258, 8.91], [1.273, 2.523, 9.738], [3.768, 2.518, 9.744], [1.666, 5.04, 9.781], [3.369, 5.041, 9.779], [0.004, 2.534, 10.568], [2.519, 2.525, 10.599], [1.258, 0.024, 11.044], [3.777, 0.022, 11.043], [-0.001, 4.874, 12.606], [2.517, 4.932, 12.577], [-0.0, 2.37, 12.667], [2.517, 2.409, 12.686], [1.257, 3.67, 14.404], [3.776, 3.67, 14.403], [3.776, 1.127, 14.408], [1.257, 1.127, 14.408], [-0.002, 4.919, 16.22], [-0.002, 2.4, 16.209], [2.516, 4.919, 16.215], [2.516, 2.4, 16.207], [3.774, 3.662, 18.003], [3.774, 1.144, 18.003], [1.258, 3.662, 18.002], [1.258, 1.144, 18.001], [2.515, 2.406, 19.796], [2.515, 4.923, 19.796], [-0.002, 2.405, 19.795], [-0.002, 4.923, 19.795], [1.256, 1.149, 21.59], [1.257, 3.665, 21.583], [3.774, 1.149, 21.589], [3.774, 3.665, 21.579]]}}], "run_times": ["structure search with the learned potential PET-MAD, 2 runs (128 to 140 atoms): 1,354 to 1,568 s each on 16 vCPUs (AMD EPYC).", "r²SCAN relaxation in our DFT code (128 atoms): 887 s on 16 vCPUs (Intel Xeon).", "r²SCAN single point in our DFT code (128 atoms): 322 s on 16 vCPUs (AMD EPYC)."]}